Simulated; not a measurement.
{"formula": "Sc2Sn3Bi", "space_group": "I4_1/amd", "property": "Bader charges", "method": {"name": "r²SCAN, with Bader's analysis of the density", "program": "our DFT code", "known_error": "In our tests on over 100 crystals, our DFT code's and VASP's mean charges of an element differed by 0.01 e in the median, and by about 0.3 e at most, in perchlorates, where our DFT code's match a calculation with all the electrons."}, "notes": ["Sites are numbered by element in the order of the structure's list, and are given only where an element's atoms differ by 0.05 e or more.", "A Bader charge is not an oxidation state: in a salt it's usually smaller, and in an alloy it also counts how the atoms share the space.", "Our own script averages the atoms' charges, and gives any maximum of the density on a bond between two like atoms of a non-metal or metalloid to those atoms.", "Electrons between the atoms, as in an electride, count as an atom's unless the density has a maximum there.", "The values leave out spin–orbit coupling.", "The remaining notes are on the crystal's structure and ground state.", "r²SCAN puts grey tin, the reference for Sn, about 0.1 eV per atom too far below white tin, the metal (against the real difference in Mehl et al., arXiv:2010.07168). So a metal's formation energy can be about 0.1 eV too high for each Sn atom, as our fit to measured intermetallics also finds, with a wide scatter. That changes its energy above the hull only where elemental Sn is a competing phase."], "values": {"mean_charges_e": {"Sc": 1.45, "Sn": -0.77, "Bi": -0.59}, "charges_of_unlike_sites_e": {"Sn1": -0.42, "Sn2": -0.95}, "mean_basin_volumes_Å3": {"Sc": 13.3, "Sn": 30.4, "Bi": 30.3}}, "structure": {"origin_choice": 2, "cell": {"a": 4.315, "c": 31.816}, "sites": [["Sc", "8e", 0, 0.25, 0.2008], ["Sn", "4a", 0, 0.75, 0.125], ["Sn", "8e", 0, 0.25, 0.0315], ["Bi", "4b", 0, 0.25, 0.375]], "relaxed_in": "r²SCAN", "starting_structure": "a calculated one, made by putting other elements into a structure from the Materials Project or the Crystallography Open Database and relaxing it with the learned potential PET-OMat"}, "ground_state": {"method": "r²SCAN", "program": "our DFT code", "energy_above_hull_meV_per_atom": 82, "magnetic_order": "none"}, "run_times": {"this_property": ["Our DFT code, r²SCAN single point with Bader charges (12 atoms, 288 k-points): 27 s on 4 vCPUs (AMD EPYC)."]}}